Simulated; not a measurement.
{"formula": "SrBi1.5Sb0.5O6", "space_group": "P-31m", "property": "random alloy", "of": {"alloy": "Sr(Bi1-xSbx)2O6", "x": 0.25}, "method": {"name": "r²SCAN on a special quasirandom cell of 126 atoms, at 0 K and without the entropy of mixing; the gap is HSE06's without spin–orbit coupling, self-consistent on one k-point, plus what a dense mesh adds in the end members, and with degenerate band edges averaged", "program": "The DFT code, and icet 4.0 for the arrangement", "known_error": "In our tests on 31 oxides and halides of Zn, Cd, Ga, In, Ge, Sn or Sb, HSE06's gap was nearly always narrower than the measured one, by 0.55 eV on average."}, "notes": ["In our tests two codes' mixing energies differed by up to 1.3 meV per atom, which here would be 0.03 eV in the interaction parameter.", "The distances are means over each shared site's 6 nearest atoms.", "Coordinates of k are in the reciprocal axes of the conventional cell."], "caution": "Some of these results are doubtful; see the notes after them.", "values": {"band_gap_eV": 2.96, "band_gap_with_spin_orbit_eV": 2.99, "gap_type": null, "bowing_at_this_x_eV": null, "end_members_gaps_in_this_structure_eV": {"SrBi2O6": 2.77, "SrSb2O6": 4.83}, "mixing_energy_meV_per_atom": 3.5, "interaction_parameter_eV_per_shared_site": 0.084, "formation_energy_eV_per_atom": -1.636, "density_g_per_cm3": 6.58, "volume_Å3_per_atom": 15.65, "volume_above_vegards_law_percent": 0.0, "mean_nearest_neighbour_distances_Å": {"Bi–O": 2.11, "Sb–O": 2.0}}, "structure": {"cell": {"a": 5.5, "c": 5.377}, "sites": [["Sr", "1a", 0, 0, 0], [{"Bi": 0.75, "Sb": 0.25}, "2d", "1/3", "2/3", 0.5], ["O", "6k", 0.3726, 0, 0.286]], "relaxed_in": "r²SCAN", "starting_structure": "one between the relaxed SrBi2O6 and SrSb2O6, both begun in the structure of SrBi2O6, which is a measured one from the Crystallography Open Database"}, "ground_state": {"method": "r²SCAN", "program": "dft", "energy_above_hull_meV_per_atom": 19}, "notes_on_the_results": {"notes": ["The valence top has only 47% of its weight near k = (0.33, 0.33, 0.24), unlike an end member's, so the gap counts as neither direct nor indirect. It may be narrower in a larger cell.", "The gap with spin–orbit coupling is HSE06's, plus the 0.03 eV that the coupling adds to the end members' gaps in r²SCAN, in proportion.", "The bowing has no value, since a band edge is unlike the end members'. Taken as they stand, the gaps would give 1.74 eV.", "Among measured and predicted phases the hull is of Sr2Bi2O7 (Imma), BiO2 (C2/c), SrSb2O6 (P-31m) and solid O2 (C2/m), and lies 16 meV per atom below the end members in this structure, from which the mixing energy is taken.", "The structure is the supercell's average, in SrBi2O6's symmetry, and the atoms lie up to 0.17 Å from its sites. A learned potential took the relaxation's first steps, and DFT finished it.", "The formation energy is relative to fcc Sr (ferromagnetic in r²SCAN, unlike the real metal; the moments lower that metal by about 8 meV per Sr atom), rhombohedral Bi, rhombohedral Sb and O₂ molecules."]}, "run_times": {"this_property": ["r²SCAN single point, 3 runs (9 atoms): from 4 s (4×4×4 k-mesh) to 7 s (7×7×7 k-mesh) on 4 vCPUs, summing to 17 s.", "r²SCAN relaxation (9 atoms, 80 k-points, 4 steps): 18 s on 4 vCPUs (AMD EPYC 7R43).", "r²SCAN single point with band energies, 3 runs (9 atoms, 80 k-points): from 4 s (bands at 66 k-points) to 4 s (bands at 21 k-points) on 4 vCPUs, summing to 12 s.", "r²SCAN+SOC single point with band energies (9 atoms, 4×4×4 k-mesh, bands at 11 k-points): 18 s on 4 vCPUs (Intel Xeon Platinum 8259CL).", "The learned potential PET-MAD, first guess at the structure, which DFT may not use (9 atoms): 9 s on 4 vCPUs (Intel Xeon).", "r²SCAN single point, 4 runs (9 atoms): from 8 s (81 k-points, spin-polarised) to 11 s (112 k-points) on 4 vCPUs (Intel Xeon), summing to 38 s.", "r²SCAN relaxation (9 atoms, 81 k-points, 6 steps): 10 s on 4 vCPUs (Intel Xeon).", "r²SCAN relaxation (126 atoms, 2×2×2 k-mesh, 4 steps): 2.5 min on 16 vCPUs (Intel Xeon).", "r²SCAN single point with band energies, 5 runs (9 atoms): from 4 s (81 k-points, bands at 21 k-points) to 11 s (14 k-points, bands at 2 k-points) on 4 vCPUs, summing to 33 s.", "r²SCAN single point with band energies (126 atoms, 1 k-point, bands at 7 k-points): 1.9 min on 16 vCPUs (Intel Xeon).", "The learned potential PET-MAD, relaxations of the shaken end members, with the choice of their supercell (126 atoms): 59 s on 4 vCPUs (AMD EPYC).", "HSE06 single point with band energies, 4 runs (9 atoms, bands at 2 k-points): from 13 s (4×4×4 k-mesh) to 18 s (14 k-points) on 16 vCPUs (Intel Xeon), summing to 62 s.", "icet and the learned potential PET-MAD, search for a special quasirandom structure, and its relaxation to start DFT from (126 atoms): 51 s on 4 vCPUs (Intel Xeon).", "r²SCAN+SOC single point with band energies, 2 runs (9 atoms, 14 k-points, bands at 2 k-points): 22 to 24 s each on 4 vCPUs (Intel Xeon).", "HSE06 single point with unfolded bands (126 atoms, 1 k-point, bands at 2 k-points): 86 min on 16 vCPUs (Intel Xeon).", "Together these used 25 vCPU-hours.", "Of these, the runs added for a random alloy's supercell (methods run: r²SCAN, a learned potential, HSE06, r²SCAN+SOC) used 25 vCPU-hours.", "A calculation may also rest on runs that weren't added for it.", "Its runs, timed or not, include those on its pure end members."]}}